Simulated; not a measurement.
{"formula": "Zr3Bi2Te", "space_group": "Cmcm", "property": "orbital make-up of the electronic states", "method": {"name": "r²SCAN, with Löwdin's projections of the states", "program": "our DFT code", "known_error": "In our tests on 61 crystals, our DFT code and VASP agreed within 0.05 eV on a centre and 1 point on a share nine times in ten, but another choice of orbitals often changes a share by 10 to 60% of itself, and typically moves a centre by 0.1 eV, or by 0.3 for an early metal's d and 0.7 for a metal's p."}, "notes": ["Our DFT code projects the states on free atoms' orbitals, made orthogonal by Löwdin's method, and our own script averages over energy, so counts and shares are approximate.", "A shell's centre is the mean energy of the middle 80% of its filled states, over all its element's atoms, and its marks are the means around their 10% and 90% points. Its count includes its share of the bonds, so a formally empty shell has one too.", "Energies are from the Fermi level, and states are counted down to −17 eV. A shell may have gaps between its marks, so its centre is a mean and needn't be a level. Weight in a distant band can pull a mark far out, and the centre too.", "Densities of states are of both spins, and are converged to about 5%, except beside narrow peaks and in dips. Those at the Fermi level are averaged over about 0.1 eV, so beside a steep edge they take in its tail.", "The rest of the states lies in shells that aren't named, such as most elements' outer s, or in no orbital, as between the atoms. Most metals' empty p shells aren't projected on, so their neighbours' counts and shares take in part of that weight.", "These states are calculated without spin–orbit coupling, which would split Bi 6p and Te 5p."], "values": {"filled_shells": {"Zr 4d": {"electrons_per_atom": 3.2, "centre_eV": -2.06, "lower_mark_eV": -6.3, "upper_mark_eV": -0.5}, "Bi 6s": {"electrons_per_atom": 1.7, "centre_eV": -11.35, "lower_mark_eV": -12.5, "upper_mark_eV": -8.1}, "Bi 6p": {"electrons_per_atom": 3.5, "centre_eV": -3.08, "lower_mark_eV": -5.6, "upper_mark_eV": -1.2}, "Te 5s": {"electrons_per_atom": 1.6, "centre_eV": -12.84, "lower_mark_eV": -13.3, "upper_mark_eV": -11.5}, "Te 5p": {"electrons_per_atom": 4.3, "centre_eV": -4.65, "lower_mark_eV": -5.9, "upper_mark_eV": -2.9}}, "states_at_the_fermi_level_per_eV_per_atom": 0.16, "mean_states_per_eV_per_atom_in_ranges_from_the_fermi_level": {"−1.5 to 0 eV": 0.67, "−0.3 to 0 eV": 0.22, "0 to 0.3 eV": 0.2, "0 to 1.5 eV": 0.68}, "shares_at_the_fermi_level_percent": {"Zr 4d": 79, "Bi 6p": 12, "Te 5p": 3, "Bi 6s": 1, "the rest": 5}, "states_at_the_fermi_level_per_eV_per_atom_of_its_element": {"Zr 4d": 0.25, "Bi 6s": 0.005, "Bi 6p": 0.057, "Te 5s": 0.002, "Te 5p": 0.027}}, "structure": {"cell": {"a": 3.873, "b": 10.672, "c": 14.38}, "sites": [["Zr", "4c", 0, 0.1143, 0.25], ["Zr", "8f", 0, 0.4286, 0.1093], ["Bi", "8f", 0, 0.1397, 0.0494], ["Te", "4c", 0, 0.8289, 0.25]], "relaxed_in": "r²SCAN", "starting_structure": "a calculated one, made by putting other elements into a structure from the Materials Project or the Crystallography Open Database and relaxing it with the learned potential PET-OMat"}, "ground_state": {"method": "r²SCAN", "program": "our DFT code", "energy_above_hull_meV_per_atom": 2, "magnetic_order": "none"}, "notes_on_the_results": {"notes": ["Within 1.5 eV of the Fermi level the density of states, per eV and atom and averaged over about 0.1 eV, is highest (1.13) at the upper end of that range. Within 1.5 eV of the Fermi level it is lowest (0.15) at +0.05 eV."]}, "run_times": {"this_property": ["Our DFT code, r²SCAN single point with density of states (12 atoms, 300 k-points, 1,620-point k-mesh for the density of states): 62 s on 16 vCPUs (AMD EPYC)."]}}